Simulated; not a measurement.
{"formula": "Ba4RhPt", "space_group": "C2/c", "property": "orbital make-up of the electronic states", "method": {"name": "r²SCAN+rVV10, with Löwdin's projections of the states", "program": "our DFT code", "known_error": "In our tests on 61 crystals, our DFT code and VASP agreed within 0.05 eV on a centre and 1 point on a share nine times in ten, but another choice of orbitals often changes a share by 10 to 60% of itself, and typically moves a centre by 0.1 eV, or by 0.3 for an early metal's d and 0.7 for a metal's p."}, "notes": ["Our DFT code projects the states on free atoms' orbitals, made orthogonal by Löwdin's method, and our own script averages over energy, so counts and shares are approximate.", "The values leave out spin–orbit coupling."], "caution": "Some of these results are doubtful; see the notes after them.", "values": {"filled_shells": null, "shares_at_the_fermi_level_percent": null}, "structure": {"cell": {"a": 9.066, "b": 17.66, "c": 7.692, "beta": 126.13}, "sites": [["Ba", "8f", 0.244, 0.1844, 0.2531], ["Ba", "8f", 0.2471, 0.0511, 0.745], ["Rh", "4e", 0, 0.0859, 0.25], ["Pt", "4e", 0, 0.5731, 0.25]], "relaxed_in": "r²SCAN+rVV10", "starting_structure": "a calculated one from the Alexandria database"}, "ground_state": {"method": "r²SCAN+rVV10", "program": "our DFT code", "energy_above_hull_meV_per_atom": 33, "magnetic_order": "ferromagnetic", "kind_of_order_is_decided_in_this_method": false}, "notes_on_the_results": {"notes": ["A run for this analysis departs from the ground state's: a moment differs by 0.62 μB. So one of the two isn't converged, or they are in different states. For that reason its figures, which follow, don't count as the crystal's values. Filled states per atom, of the shells that this analysis covers, with their centre, and in brackets their mean energies around the 10% and the 90% mark: Ba 5p, 6.0 electrons at −13.88 eV (−14.26 to −13.49); Rh 4d, 9.1 electrons at −1.73 eV (−1.95 to −1.50); Pt 5d, 9.5 electrons at −2.79 eV (−3.00 to −2.58). Energies are from the Fermi level, and states are counted down to −12 eV, or −17 for Ba 5p. A shell may have gaps between its marks, and a little weight in a distant band can pull either one far out.", "A run for this analysis departs from the ground state's: a moment differs by 0.62 μB. So one of the two isn't converged, or they are in different states. For that reason its figures, which follow, don't count as the crystal's values. States at the Fermi level, per eV and per atom of each element: Ba 5d 0.625, Rh 4d 0.167 and Pt 5d 0.048. So the states there are 67% Ba 5d, 4% Rh 4d, 1% Pt 5d and 27% in other orbitals. The d shell of Ba is wide enough to take in part of its neighbours' states, so its share can be too high. All the states, of both spins, per eV and atom: 0.619 at the Fermi level. Below it they average 0.697 over 0.3 eV and 0.569 over 1.5 eV, and above it 0.572 and 0.865. Within 1.5 eV of the Fermi level, and averaged over about 0.1 eV, that density is highest (2.13) at the lower end of that range. It is lowest (0.15) at −0.90 eV.", "The remaining notes are on the crystal's structure and ground state.", "Another structure of this formula, one from Alexandria in space group P2_1/c, lies 10 meV per atom below the crystal.", "The magnetic order is undecided, since a rougher run with opposed spins, which are slight within the atomic spheres, ended near or below parallel spins and wasn't followed up. DFT often gives a metal weak moments that the real one lacks, so this one's may not be real."]}, "run_times": {"this_property": ["Our DFT code, r²SCAN+rVV10 single point with density of states, 8 runs (12 atoms, 10×10×10 k-mesh for the density of states, spin-polarised): from 6.0 min (6×6×6 k-mesh) to 17 min (8×8×8 k-mesh) on 16 vCPUs (Intel Xeon), summing to 91 min.", "Of these, the runs added for the analysis of the shells (methods run: r²SCAN+rVV10) used 12 vCPU-hours.", "Of these, the runs added for the analysis of the Fermi level (methods run: r²SCAN+rVV10) used 12 vCPU-hours.", "A calculation may also rest on runs that weren't added for it."]}}